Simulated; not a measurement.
{"formula": "FeS", "space_group": "Cmme", "property": "effective masses", "method": {"name": "r²SCAN+rVV10 without spin–orbit coupling or phonons, as the bare bands' conductivity masses, averaged over each edge's carriers at 300 K", "program": "The DFT code and BoltzTraP2 26.3.1", "known_error": "We have no test on magnets, whose masses depend strongly on the functional."}, "notes": ["The layers lie in the ab plane.", "A carrier's mass is the harmonic mean over directions.", "The distance to the next band is the least at one k-point, among the states within 0.1 eV of the edge.", "The moments are held in their order, which a real crystal may have lost at 300 K. Another order, even of nearly the same energy, can halve or double a heavy mass.", "The remaining notes are on the crystal's structure and ground state.", "In square sheets of Fe in tetrahedra, r²SCAN gives moments that are too large, and often a gap. Real crystals with such sheets are mostly metals, with smaller moments or, as in FeSe and LiFeAs, no magnetic order.", "r²SCAN+rVV10 can choose the wrong magnetic order, or give one to a crystal that really has none."], "caution": "Some of these results are doubtful; see the notes after them.", "structure": {"cell": {"a": 5.303, "b": 5.51, "c": 5.025}, "sites": [["Fe", "4a", 0.25, 0, 0], ["S", "4g", 0, 0.25, 0.2506]], "relaxed_in": "r²SCAN+rVV10", "starting_structure": "a calculated one from the Open Quantum Materials Database"}, "values": {"electron_mass_mₑ": 1.5, "electron_masses_by_direction_mₑ": {"along a": 1.1, "along c": 1.8, "along b": 2.2}, "electron_mass_within_layers_mₑ": 1.4, "electron_density_of_states_mass_mₑ": 2.7, "effective_density_of_conduction_states_at_300_K_per_cm3": 1.1e+20, "distance_to_the_next_conduction_band_of_its_spin_eV": 0.29, "hole_mass_mₑ": 1.8, "hole_masses_by_direction_mₑ": {"along b": 1.2, "along a": 1.2, "along c": 45}, "hole_mass_within_layers_mₑ": 1.2, "hole_density_of_states_mass_mₑ": 3.4, "effective_density_of_valence_states_at_300_K_per_cm3": 1.5e+20, "distance_to_the_next_valence_band_of_its_spin_eV": 0.52}, "ground_state": {"method": "r²SCAN+rVV10", "program": "dft", "energy_above_hull_meV_per_atom": 0, "magnetic_order": "antiferromagnetic"}, "notes_on_the_results": {"notes": ["The gap of these bands, 0.55 eV, is well under HSE06's, 1.76, but HSE06 can overstate the gaps of such compounds, so either may be the nearer.", "The real crystal may be a metal, without these band edges.", "The magnetic cell is twice as large as the crystal's primitive cell. That folds the bands, so the next band can be the same one, brought from another wavevector.", "The remaining notes are on the crystal's structure and ground state.", "The crystal's relaxation moved far from the starting structure.", "The crystal's relaxation began in space group Cmce with 8 atoms in the primitive cell, and ended within 0.03 Å of the higher symmetry of space group Cmme."]}, "run_times": {"this_property": ["r²SCAN+rVV10 single point with band energies, 6 runs (8 atoms, 245 k-points, spin-polarised): from 6 s (bands at 19 k-points) to 21 s (bands at 320 k-points) on 16 vCPUs, summing to 85 s.", "r²SCAN+rVV10 single point with band energies (8 atoms, 245 k-points, bands at 1 k-point, spin-polarised): 12 s on 4 vCPUs (AMD EPYC).", "BoltzTraP2, band interpolation and Boltzmann transport (8 atoms, 8 bands, 582 irreducible k-points): 31 s on 4 vCPUs (AMD EPYC).", "Together these used 26 vCPU-minutes."]}}